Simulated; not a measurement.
{"formula": "Gd3SnO", "space_group": "Pm-3m", "property": "magnetic ground state among collinear orders", "method": {"name": "r²SCAN", "program": "dft", "known_error": "On compounds whose moments are Gd's in our tests, it told rightly whether a magnet has a net moment or is an antiferromagnet in 74 of 88, and gave a net moment to 14 of the 68 antiferromagnets. Its competing phases and elements may have used one too. Put on one zero, their energies agreed within 0.13 meV per atom in nine of ten, but about one magnetic run in fifty ended in another state."}, "notes": ["The moments are spins alone, and a site's is that within a sphere whose radius is about 0.4 of its atom's shortest bond.", "The values with spin–orbit coupling rest on a further run, with no atom moved and the spins started along c. All the others leave it out.", "r²SCAN can choose the wrong magnetic order in a metal."], "caution": "Some of these results are doubtful; see the notes after them.", "values": {"magnetic_order": "antiferromagnetic", "kind_of_order_is_decided_in_this_method": true, "net_moment_μB_per_formula_unit": 0.0, "site_moments_μB": {"Gd": [7.12, -7.12, 7.05, -7.05], "Sn": [0.09, -0.09]}, "with_spin_orbit": {"sizes_of_spin_moments_μB": {"Gd": 7.06}}, "without_it_on_the_same_k_points": {"sizes_of_spin_moments_μB": {"Gd": 7.1}}, "list_of_orders": [{"order": "the ground state's order (spins opposed in 1/3 of the Gd–Gd pairs at 3.43 Å and 1/3 of the bridged Gd–Gd pairs at 4.85 Å)", "energy_meV_per_magnetic_atom": -5.1}, {"order": "parallel spins", "energy_meV_per_magnetic_atom": 0}, {"order": "spins opposed in 2/3 of the Gd–Gd pairs at 3.43 Å and 1/3 of the bridged Gd–Gd pairs at 4.85 Å", "energy_meV_per_magnetic_atom": 0.6}, {"order": "spins opposed in half of the Gd–Gd pairs at 3.43 Å and all of the bridged Gd–Gd pairs at 4.85 Å", "energy_meV_per_magnetic_atom": 6.6}]}, "structure": {"cell": {"a": 4.836}, "sites": [["Gd", "3c", 0, 0.5, 0.5], ["Sn", "1a", 0, 0, 0], ["O", "1b", 0.5, 0.5, 0.5]], "relaxed_in": "r²SCAN", "starting_structure": "a calculated one, made by putting other elements into a structure from the Materials Project or the Crystallography Open Database and relaxing it with the learned potential PET-OMat"}, "ground_state": {"method": "r²SCAN", "program": "dft", "energy_above_hull_meV_per_atom": 104}, "notes_on_the_results": {"notes": ["By their coarse meshes of k-points, the list's energies can be several meV off.", "Spins are opposed in 1/3 of the Gd–Gd pairs at 3.42 Å and in 1/3 at 4.84 Å. The spins form (100) layers 2.4 Å apart, two up and two down. The pairs that O bridges at over 140° are Gd–O–Gd at 4.84 Å (180°), 1/3 opposed.", "This is the lowest state found from six collinear starts. The list's distances and energies, per Gd, are from rougher runs with fewer k-points, on the structure relaxed from parallel spins. With the two compared states relaxed and with the full k-points, this state lies 19.1 meV per Gd below parallel spins. The list leaves out further states, from +9.9 up.", "In its magnetic order, a distortion strains the crystal by up to 0.3% and shifts atoms by up to 0.09 Å, which is averaged out in the structure that is given. Before that averaging, 2/3 of Gd has 2 O at 2.42 Å and 1/3 has 2 O at 2.36 and 2.49 Å."]}}